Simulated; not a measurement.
{"formula": "Li2Sr3Si2", "space_group": "Pbcm", "property": "spin–orbit splittings at the band edges", "method": {"name": "r²SCAN with spin–orbit coupling", "program": "dft", "known_error": "In our tests on 11 semiconductors with no atom heavier than tellurium, r²SCAN's split-off energies were typically 5% under the measured ones (in Carrier and Wei, arXiv:cond-mat/0403409), while its gaps are usually too narrow, and its spin splittings have had only one test against measurement (Sakano et al., arXiv:1205.3005)."}, "notes": ["The bands, and so the gap, were made self-consistent with spin–orbit coupling, with no atom moved.", "The crystal has an inversion, which with time reversal keeps every level twofold, so no band's spins are split."], "structure": {"cell": {"a": 5.976, "b": 8.553, "c": 14.706}, "sites": [["Li", "8e", 0.1073, 0.0361, 0.0843], ["Sr", "4d", 0.1595, 0.7432, 0.25], ["Sr", "8e", 0.387, 0.1179, 0.6086], ["Si", "4c", 0.8433, 0.25, 0], ["Si", "4d", 0.3226, 0.0953, 0.25]], "relaxed_in": "r²SCAN", "starting_structure": "a calculated one from the Alexandria database"}, "values": {"r²SCAN_gap_without_the_coupling_eV": 0.59, "r²SCAN_gap_with_the_coupling_eV": 0.59, "valence_top_at": "Γ", "conduction_bottom_at": "Γ", "valence_spin_splitting_meV": 0, "valence_spin_splitting_coefficient_α_eV_Å": 0, "conduction_spin_splitting_meV": 0, "conduction_spin_splitting_coefficient_α_eV_Å": 0}, "ground_state": {"method": "r²SCAN", "program": "dft", "energy_above_hull_meV_per_atom": 16, "magnetic_order": "none"}, "notes_on_the_results": {"notes": ["Without the coupling, neither edge is a threefold level that lies clear of the other bands, so no split-off energy is given.", "The remaining notes are on the crystal's structure and ground state.", "At its size, the gap in r²SCAN is typically 20 to 40% too narrow, by our tests, and can be under half the real one."]}, "run_times": {"this_property": ["r²SCAN+SOC single point with band energies (28 atoms, 24 k-points, with a search for the band edges over many further k-points): 29 s on 16 vCPUs (Intel Xeon)."]}}